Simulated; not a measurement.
{"material": "amorphous B₅₀H₂₃N₁₉Si₈ at 1.718 g/cm³", "family": "covalent amorphous films", "design": {"base": "B", "second": "N", "second_percent": 19, "third": "H", "third_percent": 23, "fourth": "Si", "fourth_percent": 8, "packing": 68}, "nominal_atomic_percent": {"B": 50.0, "H": 23.0, "N": 19.0, "Si": 8.0}, "method": "One cell of this glass, which learned potentials quenched from the melt and DFT then relaxed. One cell's values scatter about the glass's. Springs hindered gas molecules from forming while it was hot, and where there is Si they also hinder any O from bonding to C or H. The density is an input. So fast a quench leaves far more dangling bonds than a real film has, and the composition may really crystallise or unmix. VASP then calculated the cells in r²SCAN+rVV10 at one k-point, without spin. A cell counts as relaxed if no force is over 0.15 eV/Å. A learned potential proposes how the ions follow a strain or a field, and directions in which it slides are pinned. That can leave one cell's modulus a fifth too high. The moduli are Voigt's averages, an upper bound. Neighbours are counted within 0.4 Å of the sum of their covalent radii but not across four-membered rings, and their means are over the atoms other than hydrogen. The mean bond length averages each kind of bond's median, and leaves out bonds to hydrogen. The formation energy is from the elements' crystals and molecules, whose runs had their own cutoff and k-meshes, with no correction. The electrons' responses are plain r²SCAN's. The spectrum is of independent electrons on a finer mesh, with the empty bands raised by HSE06's shift. The index is at 633 nm, from ε∞ in a finite field, with that spectrum's dispersion. A defect's absorption can pull a cell's index below √ε∞.", "check_against_measurements": {"summary": "Against measurements on deposited films, at their measured densities, this method's mean error, and its root-mean-square error in a change, were: Young's modulus 15% high and 31% (9 cases, and 4 with no value); index 31% high and 76% (10 cases, and 7 with no value); dielectric constant κ 4% low and 23% (13 cases, and 1 with no value). Over amorphous materials of all sorts, they were 1% high and 2% for 50 bond lengths, and 1% high and 13% for 53 coordination numbers. The index did no better than predicting no change. No formation energy or thermal conductivity was compared.", "properties": {"Young's modulus": {"bar": "missed, with an error in a change of 31%, against a bar of 22% and 143% for predicting no change", "least_change_taken_as_resolved": "37%"}, "dielectric constant κ": {"bar": "missed, with an error in a change of 23%, against a bar of 15% and 40% for predicting no change", "least_change_taken_as_resolved": "27%"}, "mean bond length": {"bar": "missed, with an error in a change of 2.7% among films, against a bar of 2% and 22% for predicting no change", "least_change_taken_as_resolved": "4%"}, "mean coordination number": {"bar": "missed, with an error in a change of 13% (15% among films), against a bar of 10% and 69% for predicting no change", "least_change_taken_as_resolved": "17%"}}, "failed": {"refractive index": "an error in a change of 76%, against a bar of 3.5% and 18% for predicting no change"}}, "atoms_in_the_cell": {"B": 61, "H": 28, "N": 23, "Si": 10}, "density_g_per_cm3": 1.718, "youngs_modulus_gpa": 94.898, "mean_coordination": 4.309, "mean_bond_length_angstrom": 1.716, "formation_energy_ev_per_atom": -0.386, "pressure_gpa": -2.172, "static_dielectric_constant": 6.104, "refractive_index": 2.306, "bulk_modulus_gpa": 64.325, "shear_modulus_gpa": 37.834, "electronic_dielectric_constant": 4.553, "hse06_gap_between_levels_at_gamma_ev": 1.731, "failures": [], "structure_from_the_learned_potential": {"cubic_cell_side_angstrom": 10.765, "positions_angstrom": {"B": [[1.735, 6.579, 8.76], [0.001, 2.632, 1.66], [5.656, 1.57, 7.671], [2.082, 10.588, 7.944], [10.452, 1.039, 9.26], [1.961, 3.752, 4.152], [5.78, 1.661, 2.484], [6.167, 9.452, 7.808], [0.546, 9.77, 1.544], [10.199, 2.714, 3.333], [2.286, 2.188, 3.344], [9.548, 7.768, 2.464], [3.366, 6.851, 6.872], [5.34, 10.361, 1.129], [0.414, 10.133, 8.808], [8.219, 7.679, 7.9], [0.72, 1.538, 5.958], [10.457, 4.192, 2.397], [0.06, 10.747, 2.902], [9.267, 1.471, 8.05], [5.674, 10.148, 6.262], [10.061, 5.863, 8.224], [5.871, 3.93, 8.717], [9.346, 10.602, 8.694], [0.504, 8.063, 2.033], [6.332, 5.879, 5.464], [1.915, 1.496, 7.28], [5.024, 6.044, 3.306], [9.92, 8.774, 1.101], [5.885, 1.563, 5.099], [0.216, 1.813, 7.704], [8.538, 9.156, 2.1], [5.414, 10.305, 3.699], [1.137, 3.948, 1.38], [7.578, 5.364, 7.782], [0.189, 4.074, 4.139], [4.063, 7.482, 9.195], [0.828, 9.753, 7.157], [0.847, 2.425, 4.441], [1.375, 1.17, 8.939], [5.437, 8.079, 4.723], [10.035, 9.591, 7.469], [2.524, 3.71, 2.464], [10.681, 8.035, 3.78], [9.093, 10.399, 3.241], [5.667, 10.323, 9.24], [1.769, 2.312, 1.619], [0.685, 1.541, 2.915], [8.984, 0.077, 6.971], [1.708, 0.072, 6.205], [4.69, 8.325, 2.312], [1.252, 4.84, 2.959], [6.466, 3.605, 6.421], [4.695, 8.403, 10.534], [10.395, 9.759, 4.295], [5.739, 7.556, 7.178], [9.825, 1.477, 6.398], [9.654, 10.435, 1.556], [9.018, 8.726, 3.801], [10.57, 10.496, 5.907], [1.021, 9.291, 3.2]], "H": [[7.443, 8.998, 1.69], [8.105, 4.241, 3.624], [3.149, 1.446, 3.686], [8.345, 0.444, 3.673], [9.209, 2.214, 5.711], [8.901, 6.648, 2.277], [1.531, 5.977, 3.07], [8.216, 8.328, 4.587], [0.666, 9.369, 9.674], [2.684, 4.189, 5.003], [2.832, 2.241, 7.158], [4.842, 4.108, 9.301], [2.472, 10.521, 5.36], [10.38, 4.859, 7.658], [9.231, 8.453, 7.668], [1.404, 10.075, 0.77], [3.09, 10.074, 8.321], [9.826, 8.298, 10.707], [10.404, 4.705, 4.994], [9.12, 2.312, 3.588], [7.919, 10.549, 6.529], [0.224, 7.182, 4.547], [1.383, 6.311, 6.683], [1.245, 4.493, 0.312], [3.527, 6.764, 5.703], [2.164, 9.362, 3.524], [8.552, 10.122, 9.438], [8.405, 2.232, 8.338]], "N": [[5.452, 9.523, 4.937], [5.954, 2.994, 7.622], [7.026, 4.798, 8.982], [2.839, 6.841, 9.666], [5.933, 5.348, 4.178], [2.08, 6.543, 7.376], [6.4, 2.9, 5.183], [4.161, 7.905, 1.021], [5.5, 1.004, 1.204], [4.429, 7.319, 7.777], [6.131, 3.051, 2.402], [6.956, 5.004, 6.496], [8.701, 6.34, 7.992], [6.891, 8.139, 7.902], [5.626, 0.845, 6.37], [5.714, 0.947, 3.769], [5.146, 9.68, 2.396], [4.94, 7.487, 3.472], [5.477, 0.979, 9.032], [0.301, 6.469, 9.138], [5.937, 7.21, 5.769], [1.247, 7.192, 1.04], [5.352, 9.701, 10.563]], "Si": [[2.886, 6.765, 0.676], [3.892, 5.043, 1.878], [9.28, 5.375, 1.249], [10.728, 6.726, 0.037], [4.9, 1.813, 10.53], [5.609, 3.818, 0.893], [7.348, 4.928, 10.699], [2.504, 1.691, 10.595], [6.707, 3.862, 3.787], [9.982, 1.285, 0.448]]}}, "structure_relaxed_by_dft": {"cubic_cell_side_angstrom": 10.765, "positions_angstrom": {"B": [[1.713, 6.557, 8.785], [0.014, 2.719, 1.642], [5.605, 1.475, 7.771], [2.2, 0.074, 7.907], [10.342, 1.085, 9.221], [2.044, 3.759, 4.168], [5.725, 1.581, 2.601], [6.022, 9.375, 7.962], [0.528, 9.887, 1.424], [10.237, 2.818, 3.326], [2.301, 2.196, 3.348], [9.507, 7.847, 2.32], [3.274, 6.954, 6.879], [5.274, 10.299, 1.236], [0.469, 10.226, 8.727], [7.835, 7.359, 8.253], [0.681, 1.558, 5.915], [10.549, 4.303, 2.433], [0.04, 0.09, 2.766], [9.15, 1.309, 7.917], [5.562, 10.037, 6.345], [10.058, 5.881, 8.268], [5.967, 3.795, 8.824], [9.392, 10.476, 8.57], [0.496, 8.168, 1.923], [6.292, 5.802, 5.588], [1.916, 1.691, 7.298], [5.035, 5.962, 3.374], [9.918, 8.893, 0.957], [5.855, 1.453, 5.2], [0.105, 1.793, 7.627], [8.533, 9.278, 1.953], [5.345, 10.219, 3.79], [1.195, 4.011, 1.408], [7.616, 5.12, 7.895], [0.281, 4.147, 4.155], [4.009, 7.461, 9.243], [0.968, 10.05, 6.987], [0.87, 2.46, 4.415], [1.278, 1.186, 8.955], [5.4, 7.991, 4.786], [10.234, 9.525, 7.322], [2.603, 3.703, 2.468], [10.64, 8.125, 3.652], [9.08, 10.513, 3.111], [5.593, 10.285, 9.367], [1.751, 2.35, 1.648], [0.677, 1.62, 2.877], [9.003, 10.687, 6.857], [2.005, 0.346, 6.213], [4.657, 8.244, 2.382], [1.374, 4.88, 2.98], [6.368, 3.503, 6.522], [4.622, 8.375, 10.601], [10.386, 9.841, 4.164], [5.633, 7.569, 7.2], [9.762, 1.394, 6.256], [9.628, 10.617, 1.421], [8.983, 8.837, 3.662], [10.535, 10.503, 5.771], [0.994, 9.397, 3.085]], "H": [[7.429, 9.136, 1.549], [8.084, 4.18, 3.771], [3.164, 1.441, 3.652], [8.32, 0.542, 3.554], [9.124, 2.094, 5.548], [8.782, 6.754, 2.182], [1.682, 6.023, 3.061], [8.152, 8.445, 4.423], [0.831, 9.426, 9.526], [2.77, 4.173, 5.026], [2.672, 2.612, 7.26], [5.022, 4.271, 9.394], [2.762, 0.083, 5.347], [10.38, 4.987, 7.535], [10.043, 8.347, 7.273], [1.418, 10.254, 0.661], [3.155, 10.309, 8.377], [9.833, 8.382, 10.571], [10.528, 4.794, 5.018], [9.147, 2.448, 3.58], [7.97, 10.312, 6.408], [0.185, 7.264, 4.413], [1.284, 6.424, 6.7], [1.336, 4.552, 0.335], [3.433, 6.939, 5.703], [2.137, 9.454, 3.43], [8.622, 9.936, 9.307], [8.216, 1.986, 8.178]], "N": [[5.354, 9.426, 5.028], [5.829, 2.893, 7.704], [7.308, 4.356, 9.06], [2.822, 6.763, 9.698], [5.884, 5.258, 4.304], [2.003, 6.626, 7.386], [6.353, 2.799, 5.286], [4.11, 7.847, 1.083], [5.427, 0.94, 1.314], [4.339, 7.366, 7.806], [6.096, 2.964, 2.523], [6.881, 4.91, 6.642], [8.645, 6.269, 8.166], [6.755, 8.103, 8.125], [5.595, 0.723, 6.477], [5.666, 0.85, 3.877], [5.097, 9.599, 2.488], [4.926, 7.395, 3.536], [5.449, 0.929, 9.149], [0.282, 6.425, 9.177], [5.931, 7.159, 5.854], [1.258, 7.229, 1.016], [5.286, 9.656, 10.66]], "Si": [[2.875, 6.686, 0.712], [4.011, 4.975, 1.852], [9.316, 5.358, 1.273], [10.712, 6.759, 0.071], [4.86, 1.762, 10.633], [5.762, 3.711, 0.946], [7.889, 3.864, 10.699], [2.43, 1.599, 10.7], [6.68, 3.778, 3.903], [9.639, 1.687, 0.334]]}}, "run_times": ["melt and quenches on learned NEPs in LAMMPS, and an anneal on PET-MAD-S 1.6, 6 runs (117 to 122 atoms): 3,498 to 6,698 s each on 4 vCPUs (AMD EPYC, Intel Xeon).", "r²SCAN+rVV10 relaxation in VASP, 5 runs (117 to 122 atoms): 390 to 1,374 s each on 16 vCPUs (AMD EPYC, Intel Xeon).", "r²SCAN response to a field in VASP, 2 runs (117 to 122 atoms): 561 to 624 s each on 16 vCPUs (Intel Xeon).", "r²SCAN+rVV10 force constants in VASP, 2 runs (117 to 122 atoms): 424 to 728 s each on 16 vCPUs (AMD EPYC, Intel Xeon).", "r²SCAN+rVV10 elastic constants in VASP, 5 runs (117 to 122 atoms): 727 to 1,345 s each on 16 vCPUs (AMD EPYC, Intel Xeon).", "HSE06 levels in VASP, 3 runs (117 to 122 atoms): 61 to 337 s each on 16 vCPUs (AMD EPYC, Intel Xeon).", "r²SCAN optical spectrum in VASP, 3 runs (117 to 122 atoms): 453 to 635 s each on 16 vCPUs (AMD EPYC).", "r²SCAN response to a field in VASP, with no result: 74 s on 16 vCPUs (AMD EPYC)."]}